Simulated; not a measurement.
{"formula": "VHSe2", "space_group": "R3m", "property": "effective masses", "method": {"name": "r²SCAN+rVV10 without spin–orbit coupling or phonons, as the bare bands' conductivity masses, averaged over each edge's carriers at 300 K", "program": "The DFT code and BoltzTraP2 26.3.1", "known_error": "In our tests against HSE06 with spin–orbit coupling, r²SCAN's mean masses were 8% off for the electrons of 12 semiconductors and 13% off for the holes of nine, which were mostly too light."}, "notes": ["A carrier's mass is the harmonic mean over directions.", "The distance to the next band is the least at one k-point, among the states within 0.1 eV of the edge.", "Coordinates of k are in the reciprocal axes of the conventional cell."], "caution": "The crystal's structure or ground state is in some doubt; see the notes after the results.", "values": {"electron_mass_mₑ": 0.97, "electron_masses_by_direction_mₑ": {"in the ab plane": 0.92, "along c": 1.1}, "electron_density_of_states_mass_mₑ": 3.1, "effective_density_of_conduction_states_at_300_K_per_cm3": 1.4e+20, "conduction_bottom_at": "near k = (0.2, 0.2, 0)", "distance_to_the_next_conduction_band_eV": 0.52, "hole_mass_mₑ": 1.4, "hole_masses_by_direction_mₑ": {"in the ab plane": 1.8, "along c": 1.0}, "hole_density_of_states_mass_mₑ": 2.7, "effective_density_of_valence_states_at_300_K_per_cm3": 1.1e+20, "valence_top_at": "near k = (0.03, 0.02, 1.5)", "distance_to_the_next_valence_band_eV": 0.49}, "structure": {"cell": {"a": 3.245, "c": 19.875}, "sites": [["V", "3a", 0, 0, 0], ["H", "3a", 0, 0, 0.3331], ["Se", "3a", 0, 0, 0.5822], ["Se", "3a", 0, 0, 0.751]], "relaxed_in": "r²SCAN+rVV10", "starting_structure": "a calculated one from the Alexandria database"}, "ground_state": {"method": "r²SCAN+rVV10", "program": "dft", "energy_above_hull_meV_per_atom": 30, "magnetic_order": "none"}, "notes_on_the_results": {"notes": ["The remaining notes are on the crystal's structure and ground state.", "At its size, the gap in r²SCAN+rVV10 is typically 20 to 40% too narrow, by our tests, and can be under half the real one."]}, "run_times": {"this_property": ["r²SCAN+rVV10 single point with band energies, 6 runs (4 atoms, 432 k-points): from 6 s (bands at 111 k-points) to 15 s (bands at 320 k-points) on 4 vCPUs (AMD EPYC), summing to 57 s.", "BoltzTraP2, band interpolation and Boltzmann transport (4 atoms, 3 bands, 608 irreducible k-points): 12 s on 4 vCPUs (Intel Xeon).", "Together these used 4.6 vCPU-minutes."]}}